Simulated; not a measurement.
{"formula": "Cd2SeS", "space_group": "I-42d", "property": "surface energy and band edges", "of": {"face": "(1 1 0)", "termination": "Cd2SeS, with Cd2SeS at 2.11 Å beneath it as cut"}, "method": {"name": "r²SCAN+rVV10 on a slab, with HSE06 for the band edges that are marked so", "program": "dft", "known_error": "In our tests on ten faces, ionisation energies were on average 0.4 eV off in HSE06 and 0.8 in r²SCAN, and up to 1.1 and 1.7 too low (MgO), and seven faces' affinities 0.3 and 0.4 eV off on average, and up to 0.9 and 1.2; the surface energy is untested."}, "notes": ["The cut breaks 4.0 Cd–S (2.54 Å) and 4.0 Cd–Se (2.64 Å) bonds per nm², for the two new faces together.", "The slab is bare and stoichiometric. A learned potential (PET-OMat) chose its cut and starting positions, from which r²SCAN+rVV10 relaxed it, with its middle held. A reconstruction may have been missed.", "The remaining notes are on the crystal's structure and ground state.", "The gap in r²SCAN+rVV10 is typically 20 to 30% too narrow, by our tests."], "values": {"surface_energy_J_per_m2": 0.52, "ionisation_energy_eV": 6.14, "electron_affinity_eV": 4.9, "ionisation_energy_hse06_eV": 6.45, "electron_affinity_hse06_eV": 4.66, "gap_at_face_eV": 1.24, "tensile_surface_stress_averaged_over_directions_N_per_m": 0.2, "outer_atoms_move_out_from_slab_middle_A": {"Cd": -0.49, "Se": 0.23, "S": 0.14}}, "structure": {"cell": {"a": 5.976, "c": 11.94}, "sites": [["Cd", "8d", 0.2646, 0.25, 0.125], ["Se", "4a", 0, 0, 0], ["S", "4b", 0, 0, 0.5]], "relaxed_in": "r²SCAN+rVV10", "starting_structure": "a calculated one from the Alexandria database", "slab": {"atoms": 40, "thickness_A": 21.1, "surface_cell": {"a": 7.31, "b": 7.31, "gamma": 109.4}}}, "ground_state": {"method": "r²SCAN+rVV10", "program": "dft", "energy_above_hull_meV_per_atom": 4, "magnetic_order": "none"}, "run_times": {"this_property": ["The learned potential PET-OMat, first guess at the structure, which DFT may not use (8 atoms): 16 s on 4 vCPUs (Intel Xeon).", "The learned potential PET-OMat, screening and relaxations of candidate slabs, 3 runs (at most 128 atoms): from 46 s (1 face) to 4.0 min (13 faces) on 16 vCPUs, summing to 5.6 min.", "r²SCAN+rVV10 relaxation in a fixed cell, 6 runs (cell with vacuum): from 16 s (24 atoms, 9 k-points, 5 steps) to 55 s (64 atoms, 3 k-points, 5 steps) on 16 vCPUs (Intel Xeon), summing to 3.6 min.", "r²SCAN+rVV10 single point, 6 runs: from 10 s (8 atoms, 80 k-points) to 49 s (24 atoms, 9 k-points, cell with vacuum) on 4 vCPUs, summing to 2.4 min.", "r²SCAN+rVV10 single point, 6 runs (cell with vacuum): from 31 s (40 atoms, 9 k-points) to 66 s (64 atoms, 8 k-points) on 16 vCPUs (Intel Xeon), summing to 4.1 min.", "r²SCAN+rVV10 single point with band energies, 3 runs (cell with vacuum): from 37 s (40 atoms, 9 k-points, bands at 20 k-points) to 3.7 min (64 atoms, 8 k-points, bands at 18 k-points) on 16 vCPUs, summing to 6.0 min.", "r²SCAN+rVV10 single point with band energies, 2 runs (8 atoms, bands at 1 k-point): 6 s (75 k-points) and 7 s (32 k-points) on 4 vCPUs (Intel Xeon).", "HSE06 single point (8 atoms, 75 k-points): 17 s on 16 vCPUs (AMD EPYC).", "HSE06 single point, 3 runs (cell with vacuum): from 35 s (24 atoms, 4 k-points) to 3.2 min (40 atoms, 3 k-points) on 16 vCPUs, summing to 5.5 min.", "Together these used 6.9 vCPU-hours.", "These runs were for 3 cuts of its faces together."]}}